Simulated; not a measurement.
{"fragment": "N", "formula": "N", "face": "Al₃Ti(110)", "about": "Part of a network of reactions for the thermal atomic layer deposition of Al3Ti on itself. The slab was cut from the crystal at rev-vdW-DF2's lattice (a = 3.833, c = 8.610 Å), and is 8.1 Å thick, with its lowest 57% of atoms held and Al outermost. In rev-vdW-DF2 it had the lowest surface energy of 23 endings of 9 low-index faces that aren't polar, each in its smallest cell, at chemical potentials midway between those of the film's equilibria with its two neighbouring solids. In rev-vdW-DF2's tests of this slab with Cl, CO and an adatom, a finer k-mesh than the energies' moved an energy of adsorption by up to 0.03 eV (1.9%), a wider cell (where the site was the same) by 0.007 eV (0.5%), and more held layers by 0.07 eV (4.5%), where the percentages are of those energies' mean size.", "method": "Plane-wave PAW DFT. rev-vdW-DF2 made the structures and vibrations, from starts that learned potentials proposed, and r²SCAN+rVV10, optB88-vdW and RPBE are single points on those structures. optB88-vdW is close kin to rev-vdW-DF2, so their agreement shows little, and RPBE has no dispersion, so it binds large fragments too weakly. A star marks what is adsorbed. Each fragment is alone in its cell on a clean face, where a film that grows is crowded and rough. Energies are electronic, with no zero-point energy unless they say so. The slab is Al66Ti18, with its lowest 48 atoms held, in a cell of 1.40 nm² by 22.5 Å, with a dipole correction. Its k-mesh is 2×2 shifted for structures and 3×3 shifted for energies, which are extrapolated from a Gaussian smearing of 0.2 eV. Each energy had a search for lower electronic states. rev-vdW-DF2's also tested for a magnet, and the other methods have spin only where it found one. Free molecules and solids were relaxed in rev-vdW-DF2 too, in cells and meshes of their own, and each method has one cutoff for them and the slab. Atoms count as bonded within 1.22 times the sum of their covalent radii plus 0.1 Å, and hollows of different stacking aren't told apart. Wavenumbers are with the slab held still, so by the reduced mass the stretch of a bond to one of its atoms is too low, by up to about half where that atom is much the lighter.", "search": "The learned potential PET-MAD relaxed 32 starts, which were made by docking it at random sites. Another learned potential relaxed 48 more starts. DFT relaxed 2 of the proposed structures.", "known_errors": ["Against 9 binding energies of H, O and small molecules on Ru, Rh and Ir, derived from measurements, the mean absolute error was 0.33 eV (29% of the mean size) in rev-vdW-DF2, 0.49 (43%) in r²SCAN+rVV10, 0.33 (29%) in optB88-vdW and 0.29 (25%) in RPBE. In rev-vdW-DF2, all of them were too strong. RPBE's error is mostly that of NH₃ and two alkanes, which it binds too weakly or not at all. In rev-vdW-DF2, 7 differences between them of over 0.2 eV (0.61 on average) were 25% off, and 100% had the right sign. So rev-vdW-DF2 missed our pass mark (0.2 eV and 25%, with differences under 50% off and 85% right in sign). Trends between faces are barely tested. No measured case had a halogen, a precursor or a large ligand, or was on Mo or a compound.", "A random 75 early fragments were searched again, about three times as hard and from another seed. In rev-vdW-DF2 that found a state over 0.1 eV lower (3% of a mean formation energy) in 6 of them, by at most 0.8 eV. The larger ones among them had had about 50 to 65 starts on PET-MAD, where later ones have 112."], "formation_energy_eV": {"reaction": "NH3(g) → N* + 1.5 H2(g)", "rev-vdW-DF2": -0.51, "r²SCAN+rVV10": -0.4, "optB88-vdW": -0.69, "RPBE": -0.03, "range": "0.66 eV, 162% of their mean size (0.29 eV without RPBE)", "signs": "too near zero to tell"}, "in_rev-vdW-DF2": {"bonded": "N to 2 Al and 1 Ti", "bonds_to_the_slab_Å": {"N1–Al(s)": [1.84, 1.85], "N1–Ti(s)": [1.89]}, "bader_charge_e": -2.0, "work_function_eV": {"clean": 4.3, "with_it": 4.26}, "d_band_centre_of_the_bonded_atoms_when_clean_eV": 1.23, "largest_move_of_a_slab_atom_Å": 0.28, "wavenumbers_cm-1": "428 534 582", "poses_and_their_eV_above_it_on_the_structures_mesh": [["N to 2 Al and 1 Ti", 0.0], ["N to 3 Al and 1 Ti", 0.15]], "structure_Å": "N1 0.00 0.00 0.42; Ti(s) 0.00 -1.21 -1.03; Al(s) 1.49 1.03 0.10; Al(s) -1.49 1.04 0.10"}, "run_times": ["a search for a fragment's poses with the learned potential PET-MAD (85 atoms): 57 s on 16 vCPUs (AMD EPYC).", "relaxations with a learned potential, and not DFT (85 atoms): 5 s on one shared H100.", "rev-vdW-DF2 relaxation of a slab, 3 runs (84 to 85 atoms): 22 to 46 s each on 16 vCPUs (AMD EPYC).", "rev-vdW-DF2 single point on a slab, with a search for lower electronic states, 3 runs (84 to 85 atoms): 23 to 483 s each on 16 vCPUs (AMD EPYC, Intel Xeon).", "r²SCAN+rVV10 single point on a slab, with a search for lower electronic states, 2 runs (84 to 85 atoms): 75 to 110 s each on 16 vCPUs (AMD EPYC).", "optB88-vdW single point on a slab, with a search for lower electronic states, 2 runs (84 to 85 atoms): 43 to 100 s each on 16 vCPUs (AMD EPYC, Intel Xeon).", "RPBE single point on a slab, with a search for lower electronic states, 2 runs (84 to 85 atoms): 22 to 31 s each on 16 vCPUs (AMD EPYC).", "rev-vdW-DF2 force constants of an adsorbate by finite differences in the DFT code (85 atoms): 93 s on 16 vCPUs (Intel Xeon)."]}